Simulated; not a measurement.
{"formula": "CsTiVF6", "space_group": "Imma", "property": "band gap", "method": {"name": "HSE06, without phonons or spin–orbit coupling", "program": "dft", "known_error": "In our tests on 44 magnetic insulators of 3d metals, HSE06 missed the measured gap, mostly an edge of absorption, by 0.7 eV on average, and was usually too wide."}, "notes": ["The least direct gap is taken within one spin.", "HSE06 can hold up moments and open a false gap in a compound that is really a metal, as many with one d electron or a mixed valence are.", "Coordinates of k are in the reciprocal axes of the conventional cell.", "The remaining notes are on the crystal's structure and ground state.", "r²SCAN+U can choose the wrong magnetic order, or give one to a crystal that really has none."], "values": {"band_gap_eV": 1.71, "gap_type": "indirect", "valence_top_at": "zone-boundary point k = (0, 0, 1)", "conduction_bottom_at": "Γ", "least_direct_gap_eV": 1.77, "least_direct_gap_at": "zone-boundary point k = (0, 0, 1)", "sizes_of_the_largest_moments_within_atomic_spheres_μB": {"V": 2.25, "Ti": 0.74}}, "structure": {"cell": {"a": 7.531, "b": 7.512, "c": 10.497}, "sites": [["Cs", "4e", 0, 0.25, 0.6194], ["Ti", "4a", 0, 0, 0], ["V", "4c", 0.25, 0.25, 0.25], ["F", "4e", 0, 0.25, 0.3281], ["F", "4e", 0, 0.25, 0.9304], ["F", "16j", 0.1906, 0.0474, 0.1223]], "relaxed_in": "r²SCAN+U (U = 1.4 eV on Ti and 1 eV on V)", "starting_structure": "a calculated one from the Alexandria database"}, "ground_state": {"method": "r²SCAN+U", "program": "dft", "energy_above_hull_meV_per_atom": 0, "band_gap_eV": 0.65, "magnetic_order": "ferromagnetic"}, "notes_on_the_results": {"notes": ["Both edges belong to the majority spin."]}, "run_times": {"this_property": ["HSE06 single point with band energies (18 atoms, 3×3×3 k-mesh, bands at 5 k-points, spin-polarised): 34 s on 16 vCPUs (AMD EPYC 9R45)."]}}